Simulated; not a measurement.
{"formula": "Cs4AuSe", "space_group": "I4_1/amd", "property": "electric field gradients and quadrupole couplings", "method": {"name": "r²SCAN", "program": "dft", "known_error": "These runs use's own PAW data, which differ from the ground state's."}, "notes": ["The gradients are for atoms at rest. Vzz is the tensor's principal value of largest size. A coupling is the size of eQVzz/h, for the isotope's tabulated quadrupole moment Q (Stone, IAEA, INDC(NDS)-0833, 2021).", "Spin–orbit coupling is left out, which can move the gradients at and beside Au. In our tests it moved some heavy elements' by next to nothing, and Bi's in Bi₂Se₃ by over half."], "caution": "Some of these results are doubtful; see the notes after them.", "structure": {"origin_choice": 2, "cell": {"a": 8.587, "c": 16.956}, "sites": [["Cs", "16f", 0.2616, 0, 0], ["Au", "4a", 0, 0.75, 0.125], ["Se", "4b", 0, 0.25, 0.375]], "relaxed_in": "r²SCAN", "starting_structure": "a calculated one from the Alexandria database"}, "values": {"sites": {"Cs": {"Vzz_1e21_V_per_m2": -5.67, "asymmetry": 0.89, "isotope": "133Cs", "quadrupole_coupling_size_MHz": 0.47, "highest_NQR_line_MHz": 0.092}, "Au": {"Vzz_1e21_V_per_m2": 6.83, "asymmetry": 0.0, "Vzz_axis": "along c", "isotope": "197Au", "quadrupole_coupling_size_MHz": 90.4, "highest_NQR_line_MHz": 45.2}, "Se": {"Vzz_1e21_V_per_m2": 1.02, "asymmetry": 0.0}}}, "ground_state": {"method": "r²SCAN", "program": "dft", "energy_above_hull_meV_per_atom": 36, "magnetic_order": "none"}, "notes_on_the_results": {"notes": ["By Löwdin's projections in the DFT code, Au's d orbitals hold 9.82 electrons, and dxy + dx²−y² − (dxz + dyz)/2 − dz² is 0.00, with z along the axis of Vzz. These counts move charge from anions to cations, so they compare only between sites with like neighbours, and to about 0.03 electron. A positive imbalance makes Vzz more positive, but uneven p orbitals, which aren't counted, often outweigh it.", "The gradient at Au is less sure than the known error says. Those of linear gold(I) were 11 to 38% too small, and those of square-planar gold(III) up to 1.9 mm/s off, most of all where the measured one is near zero.", "At Cs and Se, a coarser mesh of k-points may change the gradient by up to a quarter, or by 0.04 × 10²¹ V/m² where it is small.", "Where the asymmetry is near 1, Vzz's sign and axis say little."]}, "run_times": {"this_property": ["r²SCAN single point with electric field gradients (12 atoms, 392 k-points): 79 s on 4 vCPUs (Intel Xeon).", "r²SCAN single point with electric field gradients on a coarser k-mesh as a check (12 atoms, 147 k-points): 55 s on 4 vCPUs (Intel Xeon).", "r²SCAN single point (12 atoms, 147 k-points): 54 s on 4 vCPUs (Intel Xeon).", "Together these used 13 vCPU-minutes."]}}